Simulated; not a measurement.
{"material": "amorphous Al₉₂Hf₈ oxynitride with 50% N", "nominal_atomic_percent": {"Al": 41.22, "Hf": 3.58, "N": 27.6, "O": 27.6}, "how_its_cells_were_made": "The learned potential PET-MAD-S 1.6 cooled 6 melts of about 100 atoms (starting temperature 3400 to 3900 K) at 75 to 86 K/ps, with its pressure corrected to DFT's, to 45% of their starting temperature, and then to 300 K in a few ps. VASP, in r²SCAN+rVV10 without spin, then relaxed each glass's atoms and volume at 0 K. Springs kept the hot anions from pairing. So fast a quench leaves more disorder than a real glass has, and the composition may really crystallise or unmix.", "cell": "Number 6 of 6. One cell's values scatter about the glass's.", "atoms_in_the_cell": {"Al": 41, "Hf": 3, "N": 27, "O": 27}, "structure": {"method": "A learned potential's quench, last relaxed in r²SCAN+rVV10 by our DFT code.", "cubic_cell_side_angstrom": 10.282, "positions_angstrom": {"Al": [[0.86, 8.42, 7.43], [4.64, 7.37, 0.47], [0.96, 3.52, 1.88], [5.0, 7.14, 3.62], [7.04, 7.97, 9.79], [8.86, 3.1, 10.19], [7.66, 3.15, 5.63], [8.38, 9.64, 5.15], [0.7, 9.09, 4.03], [7.19, 1.19, 7.74], [3.16, 0.68, 3.79], [3.86, 1.12, 0.82], [8.58, 9.19, 2.13], [1.74, 0.75, 8.76], [6.9, 0.69, 0.4], [5.11, 4.28, 6.65], [3.22, 6.45, 7.98], [5.8, 4.14, 3.78], [5.66, 9.79, 5.66], [0.24, 5.61, 8.62], [0.81, 1.27, 6.1], [9.29, 10.18, 9.38], [8.98, 6.82, 4.21], [3.45, 8.63, 5.83], [7.51, 4.98, 8.26], [8.41, 3.04, 2.52], [1.9, 6.37, 0.42], [3.8, 4.16, 1.36], [6.31, 1.14, 3.29], [1.64, 6.13, 3.4], [4.31, 9.37, 8.72], [2.76, 3.56, 4.44], [9.84, 2.8, 7.82], [1.15, 6.39, 5.83], [10.17, 3.9, 4.72], [6.59, 4.89, 0.78], [2.59, 3.48, 8.77], [5.19, 2.87, 9.21], [3.16, 8.54, 2.52], [8.73, 7.62, 7.28], [1.34, 9.7, 1.21]], "Hf": [[6.4, 6.7, 6.13], [9.44, 6.1, 1.36], [4.12, 1.77, 6.22]], "N": [[3.68, 2.85, 0.08], [0.53, 7.31, 4.33], [5.12, 8.12, 5.17], [8.06, 9.44, 0.31], [4.13, 3.17, 7.74], [9.23, 4.31, 8.67], [8.56, 7.44, 2.54], [6.95, 4.69, 6.47], [10.27, 6.7, 7.18], [2.05, 8.04, 1.2], [1.01, 5.38, 1.85], [9.54, 2.65, 5.98], [7.12, 2.79, 3.82], [4.49, 3.66, 4.99], [2.82, 0.25, 2.06], [4.32, 9.98, 6.96], [2.31, 1.79, 5.04], [2.07, 5.29, 8.91], [8.73, 1.52, 8.7], [8.13, 7.83, 5.53], [8.3, 4.44, 1.31], [7.32, 6.96, 8.2], [1.51, 4.83, 4.86], [1.36, 2.32, 7.92], [2.36, 7.52, 6.73], [4.94, 0.72, 4.43], [6.5, 4.05, 9.47]], "O": [[6.04, 1.21, 9.15], [8.06, 1.86, 1.16], [10.11, 10.12, 5.2], [2.68, 3.46, 2.61], [0.05, 6.74, 9.99], [1.43, 10.1, 7.25], [0.31, 2.89, 0.43], [4.64, 5.93, 7.09], [7.26, 10.16, 6.44], [6.33, 6.64, 0.5], [0.67, 0.02, 9.98], [0.03, 9.71, 2.47], [5.42, 4.27, 2.04], [10.11, 2.98, 3.15], [7.67, 10.13, 3.51], [5.57, 8.96, 9.88], [6.09, 5.88, 4.11], [5.58, 0.98, 1.58], [3.72, 7.68, 9.14], [8.95, 5.08, 4.4], [4.86, 8.14, 2.14], [2.52, 9.29, 4.31], [3.25, 6.84, 3.53], [9.51, 9.01, 8.05], [3.29, 0.28, 9.55], [3.66, 5.84, 0.8], [6.39, 2.2, 6.57]]}}, "density": {"method": "The volume that VASP's r²SCAN+rVV10 gave after the learned potential's quench.", "known_error": "It was 4% from the measured density (root mean square) in 45 oxide glasses and dense films.", "g_per_cm3": 3.75}, "thermal_conductivity": {"method": "Calculated by the harmonic theory of Allen and Feldman, in r²SCAN+rVV10 without spin, by our plane-wave PAW DFT code. That relaxed the cell's atoms again at its volume, to 0.003 eV/Å, and found its force constants by perturbation theory, at 500 eV and Γ. They were interpolated to 4×4×4 wavevectors, with the long-ranged forces of the Born charges. A mode's diffusivity sums its couplings to the others by the heat flux, and we gave that sum's delta function a Gaussian's standard deviation of 1.6 meV, which is four spacings of the lower half of the modes. The modes have Bose–Einstein statistics, and the structure is frozen at every temperature. Anharmonicity, the long free paths of sound waves, any electrons' heat and a film's interfaces are left out.", "known_error": "It usually reads low, and it failed its check on films. For about 55 bulk oxide glasses at room temperature, it gave a median 0.8 of the measured value, and 0.65 to 1.1 for eight in ten. About a quarter of those were measured as diffusivities, which we multiplied by our own heat capacities. For 19 oxide and nitride films the median was 0.8 too, but that range was 0.5 to 1.6, and it predicted the changes between one laboratory's films no better than assuming none. In–Zn and In–Ga–Zn oxides read 0.45 to 0.75, and no oxide of Hf or Zr could be checked. Other temperatures are nearly unchecked, and the cold values can be much lower still, as Si₃N₄'s was at 100 K.", "at_300_k_w_per_m_k": 1.34, "along_x_y_and_z_at_300_k_w_per_m_k": [1.39, 1.25, 1.39], "by_temperature_w_per_m_k": {"100 K": 0.472, "150 K": 0.783, "200 K": 1.03, "250 K": 1.21, "300 K": 1.34, "400 K": 1.51, "500 K": 1.61, "600 K": 1.67}}, "dielectric_response": {"method": "Perturbation theory in r²SCAN+rVV10 by our DFT code, on a shifted 2×2×2 mesh, with the ions' part from the harmonic modes at Γ. One soft mode can dominate that part in a cell.", "known_error": "These weren't themselves checked against measurements. In 356 oxide cells both constants were a median 2% above those of a method in VASP, whose static constant erred by about 25% against measured oxides. That one was 1.6 to 1.8 times too high for five of nine films with much La or Zr, and only 0.4 to 0.6 of the four highest measured constants, those of Nb₂O₅, SrTa₂O₆, LaLuO₃ and a bismuth borate.", "electronic_dielectric_constant": 3.77, "static_dielectric_constant": 11.1, "mean_born_charges_e": {"Al": 2.68, "Hf": 4.2, "N": -2.44, "O": -2.09}}, "run_times": ["r²SCAN+rVV10 relaxation, perturbation theory with a field and Allen–Feldman sums in our DFT code (98 atoms): 348 s on 16 vCPUs (AMD EPYC)."]}